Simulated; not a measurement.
{"formula": "Sr3Sc2O5Br2", "space_group": "I4/mmm", "property": "refractive index and optical absorption", "method": {"name": "r²SCAN+rVV10 by independent particles, moved to HSE06's gap, without excitons, local fields, phonons or spin–orbit coupling", "program": "dft", "known_error": "In our tests on 54 crystals with direct gaps over 1.2 eV, it missed the refractive index measured below the gap by 3% on average, while Abbe numbers were about a quarter too high, and absorption near the edge was often only half the measured."}, "notes": ["The remaining notes are on the crystal's structure and ground state.", "The gap in r²SCAN+rVV10 is typically 20 to 30% too narrow, by our tests."], "caution": "The crystal's structure or ground state is in some doubt; see the notes after the results.", "structure": {"cell": {"a": 4.114, "c": 24.707}, "sites": [["Sr", "2a", 0, 0, 0], ["Sr", "4e", 0, 0, 0.1505], ["Sc", "4e", 0, 0, 0.4206], ["O", "2b", 0, 0, 0.5], ["O", "8g", 0, 0.5, 0.0894], ["Br", "4e", 0, 0, 0.2973]], "relaxed_in": "r²SCAN+rVV10", "starting_structure": "a calculated one, made by putting other elements into a structure from the Materials Project or the Crystallography Open Database and relaxing it with the learned potential PET-OMat"}, "values": {"refractive_index_at_long_wavelengths": 1.9, "electronic_permittivity": 3.61, "refractive_index_at_589_nm": 1.93, "birefringence_at_long_wavelengths": 0.001, "birefringence_at_589_nm": 0.001, "abbe_number": 42, "onset_of_direct_absorption_at_1_per_μm_eV": 6.02, "onset_above_band_gap_eV": 0.22, "onset_of_direct_absorption_at_10_per_μm_eV": 6.54, "direct_absorption_at_589_nm_per_μm": 0, "efficiency_of_an_ideal_solar_cell_0.5_μm_thick_by_direct_absorption_percent": 0.0}, "ground_state": {"method": "r²SCAN+rVV10", "program": "dft", "energy_above_hull_meV_per_atom": 1, "magnetic_order": "none"}, "notes_on_the_results": {"notes": ["Every transition is moved up by 1.20 eV, which makes the least direct gap 6.01 eV, as in HSE06. The band gap in HSE06 is 5.80 eV, and without phonons nothing is absorbed between the two.", "The transition across r²SCAN+rVV10's least direct gap, at Γ, is allowed: its Kane energy 2|p|²/m is 2.15 eV, as a mean over polarisations (3.2 across c and 0.00 along c). That is summed over the 2 transitions within about 0.03 eV of the lowest.", "Some polarisation reaches 1 per μm at 6.01 eV, and at 6.63 eV all of them do, a spread of 0.62 eV. By axis, it is first reached at 6.01 eV across c and 6.63 eV along c.", "Up to 13 eV, the mean ε₂, smoothed by 0.1 eV, has peaks of 6.3 at 8.3 eV, 6.1 at 9.5 eV and 5.7 at 10.9 eV.", "The onsets share the error of HSE06's gap. In our tests on crystals other than halides to which it gave 4 to 6 eV, HSE06 missed 14 measured band gaps by 0.4 eV on average, nearly always too narrow, and 28 edges of absorption by as much, either way.", "The remaining notes are on the crystal's structure and ground state.", "The crystal's strongest bonds, judged by their lengths, formed layers before its relaxation, and now form a three-dimensional network."]}, "run_times": {"this_property": ["HSE06 single point with band energies (12 atoms, 25 k-points, bands at 5 k-points): 18 s on 16 vCPUs (Intel Xeon).", "r²SCAN+rVV10 single point with independent-particle optics (12 atoms, 100 k-points, 50-point k-mesh for the optics, 116 bands, k·p interpolation between the k-points): 34 s on 4 vCPUs (AMD EPYC).", "r²SCAN+rVV10 single point with independent-particle optics (12 atoms, 100 k-points, 1 k-point for the optics, 51 empty bands): 15 s on 4 vCPUs (AMD EPYC).", "Together these used 8.1 vCPU-minutes."]}}